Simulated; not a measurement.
{"formula": "Ca3SiN3H", "space_group": "C2/c", "property": "electric field gradients and quadrupole couplings", "method": {"name": "r²SCAN", "program": "dft", "known_error": "In our tests on 74 crystals, 83 quadrupole couplings of various elements lay typically 10% from the measured ones, and within 25% four times in five, though small ones can be far off."}, "notes": ["The gradients are for atoms at rest. Vzz is the tensor's principal value of largest size. A coupling is the size of eQVzz/h, for the isotope's tabulated quadrupole moment Q (Stone, IAEA, INDC(NDS)-0833, 2021). A site's number counts its element's sites in the structure's order.", "Our tests had no ²H, and no ¹⁴N in a molecule. Where water or a CH₃, NH₃ or NH₄ group turns, a measured coupling is an average, and can be far smaller.", "The remaining notes are on the crystal's structure and ground state.", "The gap in r²SCAN is typically 20 to 30% too narrow, by our tests."], "caution": "Some of these results are doubtful; see the notes after them.", "values": {"sites": {"Ca1": {"Vzz_1e21_V_per_m2": 4.33, "asymmetry": 0.79, "isotope": "43Ca", "quadrupole_coupling_size_MHz": 4.27, "highest_NQR_line_MHz": 0.854}, "Ca2": {"Vzz_1e21_V_per_m2": -2.83, "asymmetry": 0.29, "isotope": "43Ca", "quadrupole_coupling_size_MHz": 2.79, "highest_NQR_line_MHz": 0.593}, "Ca3": {"Vzz_1e21_V_per_m2": 7.49, "asymmetry": 0.86, "isotope": "43Ca", "quadrupole_coupling_size_MHz": 7.39, "highest_NQR_line_MHz": 1.46}, "Si": {"Vzz_1e21_V_per_m2": 1.76, "asymmetry": 0.39}, "N1": {"Vzz_1e21_V_per_m2": -2.38, "asymmetry": 0.22, "Vzz_axis": "at 77° to its shortest bond (to Si)", "isotope": "14N", "quadrupole_coupling_size_MHz": 1.18, "highest_NQR_line_MHz": 0.948}, "N2": {"Vzz_1e21_V_per_m2": 1.19, "asymmetry": 0.64, "Vzz_axis": "at 28° to its shortest bond (to Si)", "isotope": "14N", "quadrupole_coupling_size_MHz": 0.591, "highest_NQR_line_MHz": 0.538}, "N3": {"Vzz_1e21_V_per_m2": 1.38, "asymmetry": 0.97, "isotope": "14N", "quadrupole_coupling_size_MHz": 0.684, "highest_NQR_line_MHz": 0.679}, "N4": {"Vzz_1e21_V_per_m2": -2.0, "asymmetry": 0.61, "Vzz_axis": "at 70° to its shortest bond (to Si)", "isotope": "14N", "quadrupole_coupling_size_MHz": 0.99, "highest_NQR_line_MHz": 0.894}, "H": {"Vzz_1e21_V_per_m2": -0.097, "asymmetry": 0.88, "isotope": "2H", "quadrupole_coupling_size_MHz": 0.0067, "highest_NQR_line_MHz": 0.0065}}}, "structure": {"cell": {"a": 5.224, "b": 10.411, "c": 16.331, "beta": 91.37}, "sites": [["Ca", "8f", 0.2352, 0.0103, 0.313], ["Ca", "8f", 0.2349, 0.3142, 0.8694], ["Ca", "8f", 0.2403, 0.3934, 0.4749], ["Si", "8f", 0.2365, 0.3032, 0.3105], ["N", "4e", 0, 0.2297, 0.25], ["N", "4e", 0, 0.7926, 0.25], ["N", "8f", 0.1977, 0.4658, 0.3352], ["N", "8f", 0.2366, 0.2943, 0.6027], ["H", "8f", 0.2354, 0.1041, 0.9702]], "relaxed_in": "r²SCAN", "starting_structure": "a calculated one from the Open Quantum Materials Database"}, "ground_state": {"method": "r²SCAN", "program": "dft", "energy_above_hull_meV_per_atom": 0, "magnetic_order": "none"}, "notes_on_the_results": {"notes": ["By Löwdin's projections, N1's p orbital along the axis of Vzz holds 1.58 electrons, and the two across it 1.48 each on average; N3's p orbital along the axis of Vzz holds 1.45 electrons, and the two across it 1.50 each on average; N4's p orbital along the axis of Vzz holds 1.53 electrons, and the two across it 1.46 each on average. These counts move charge from anions to cations, so they compare only between sites with like neighbours, and to about 0.03 electron. In our tests an imbalance of under 0.2 electron followed the gradient poorly.", "Where the asymmetry is near 1, Vzz's sign and axis say little."]}, "run_times": {"this_property": ["r²SCAN single point with electric field gradients (32 atoms, 96 k-points): 6 s on 16 vCPUs (AMD EPYC).", "r²SCAN single point (32 atoms, 96 k-points): 10 s on 16 vCPUs (AMD EPYC).", "Together these used 4.3 vCPU-minutes."]}}